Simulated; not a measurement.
{"formula": "Sn5AsTe4", "space_group": "I4/mmm", "property": "Mössbauer parameters", "of": {"nucleus": "119Sn"}, "method": {"name": "r²SCAN+rVV10", "program": "dft", "known_error": "In our tests its isomer shifts missed 27 measured ones by 0.12 mm/s on average, and its splittings were typically a quarter off, and too large for tin(II)."}, "notes": ["The parameters are for atoms at rest. Velocities are for the γ ray of 23.87 keV. The splitting has the sign of eQVzz, for the excited level's tabulated quadrupole moment Q of −132 mb (Stone, IAEA, INDC(NDS)-0833, 2021). A site's number counts its element's sites in the structure's order.", "The isomer shift is against CaSnO₃ or SnO₂, from the density at the nucleus by a straight line that is fitted to the measured shifts of 27 sites. How well it ranks similar crystals hasn't been tested.", "Spin–orbit coupling is left out, which can move the gradients at and beside Sn and Te. In our tests it moved some heavy elements' by next to nothing, and Bi's in Bi₂Se₃ by over half."], "values": {"sites": {"Sn1": {"isomer_shift_mm_per_s": 3.13, "quadrupole_splitting_mm_per_s": -0.37, "Vzz_1e21_V_per_m2": 4.45, "asymmetry": 0, "Vzz_axis": "along c (towards a neighbouring Te)"}, "Sn2": {"isomer_shift_mm_per_s": 3.34, "quadrupole_splitting_mm_per_s": -0.14, "Vzz_1e21_V_per_m2": 1.66, "asymmetry": 0, "Vzz_axis": "along c (towards a neighbouring Te)"}, "Sn3": {"isomer_shift_mm_per_s": 3.22, "quadrupole_splitting_mm_per_s": 0.33, "Vzz_1e21_V_per_m2": -3.93, "asymmetry": 0, "Vzz_axis": "along c (towards a neighbouring As)"}}, "mean_isomer_shift_mm_per_s": 3.25}, "structure": {"cell": {"a": 4.38, "c": 31.204}, "sites": [["Sn", "2a", 0, 0, 0], ["Sn", "4e", 0, 0, 0.2017], ["Sn", "4e", 0, 0, 0.4098], ["As", "2b", 0, 0, 0.5], ["Te", "4e", 0, 0, 0.1], ["Te", "4e", 0, 0, 0.3015]], "relaxed_in": "r²SCAN+rVV10", "starting_structure": "a calculated one from the Alexandria database"}, "ground_state": {"method": "r²SCAN+rVV10", "program": "dft", "energy_above_hull_meV_per_atom": 45, "magnetic_order": "none"}, "notes_on_the_results": {"notes": ["At Sn1, a coarser mesh of k-points changes the quadrupole splitting by 0.03 mm/s.", "By Löwdin's projections, Sn1's valence shell holds 1.78 s and 1.97 p electrons, of which the p orbital along the axis of Vzz holds 0.63 electrons, and the two across it 0.67 each on average; Sn2's valence shell holds 1.84 s and 2.03 p electrons, of which the p orbital along the axis of Vzz holds 0.67 electrons, and the two across it 0.68 each on average; Sn3's valence shell holds 1.80 s and 2.03 p electrons, of which the p orbital along the axis of Vzz holds 0.69 electrons, and the two across it 0.67 each on average. These counts move charge from anions to cations, so they compare only between sites with like neighbours, and to about 0.03 electron. In our tests an imbalance of under 0.2 electron followed the gradient poorly. In a few test crystals an s electron was worth about +3.6 mm/s of shift, and a p electron −0.4."]}, "run_times": {"this_property": ["r²SCAN+rVV10 single point with electric field gradients, 2 runs (10 atoms): 12 s (675 k-points) and 17 s (1,323 k-points) on 16 vCPUs (AMD EPYC).", "r²SCAN+rVV10 single point (10 atoms, 288 k-points): 35 s on 4 vCPUs (AMD EPYC).", "Together these used 10 vCPU-minutes."]}}